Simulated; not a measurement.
{"material": "amorphous SiO₂/largely crystalline HfO₂ with an oxide layer of 75% Y and 25% Gd", "family": "dipole layers between amorphous silica and largely crystalline hafnia", "design": {"dopant": "Y", "codopant": "Gd", "share": 25}, "added_cations_1e14_per_cm2": {"Gd": 1.81, "Y": 5.44}, "method": "Learned potentials made this structure. NEP89 quenched the two films, and PET-MAD relaxed them, and then, with every mass set to 25 u, melted the middle of the stack at 5000 K, held it at 3200 K for 4.5 ps, cooled it to 1400 K in 9 ps and then to 100 K, and relaxed it. r²SCAN in VASP at 420 eV (PAW, Γ point, dipole correction) then relaxed it for up to 12 steps, towards 0.12 eV/Å. Atoms tagged 0 stayed where the potentials put them, and those tagged 2 moved as one body. A threshold shift is the vacuum step of a blank, which is the same stack with a layer of HfO₂, less this stack's. The learned potential is poor for open 4f shells, so it melted Y in place of Gd, and only the DFT relaxation tells the two apart. There Gd is trivalent, with its 4f electrons held in the core, so their levels are left out of the gap. Our DFT code has no PAW file of Eu, Gd or Yb with 4f in the core, so VASP calculated these cells. The undoped ones are our DFT code's.", "check_against_measurements": "This method missed its check: for six elements, differences between mean shifts were 0.32 V off, where 0.25 was allowed and predicting no change gives 0.44. That supports a large change's direction, and not its size. The other quantities are unchecked. Measured with Gd alone, in other stacks: about −0.35 V from a cap of unknown dose, though +0.11 V without the gate's silicon overlayer (Caraveo-Frescas et al., Applied Physics Letters, 2012). Measured with Y alone, in other stacks: −0.14 V for 0.1 nm of its oxide, and −0.22 V for 0.7 nm (Zheng et al., IEEE Transactions on Electron Devices, 2022).", "limits": "There is no silicon channel, gate metal or fixed charge, and the layer was put at the interface by hand. The potentials have no explicit long-range electrostatics. PET-MAD's energies favour large dipoles more than r²SCAN's do, so it probably exaggerates differences between layers. The slab's free faces can set its gap. The melt's height is fixed by an assumed volume for each oxide, which the added thickness mostly repeats.", "note": "This is one small glass. Its step scatters from glass to glass by 0.6 to 1.2 V, depending on the layer, so only the mean of many is a prediction. A state's shares are of its weight inside VASP's PAW spheres, and another division would give other shares.", "zero_of_the_shifts": "The blank only adds HfO₂ to HfO₂, which should shift nothing, yet its vacuum step lies 0.26 ± 0.05 V from that of the stack with no layer, for an unknown cause. So the zero of these shifts is unsure by about that much, and those from the blank were mostly more negative than the measured ones.", "threshold_shift_of_all_cells_V": {"mean": -0.417, "standard_error": 0.066, "cells": 128, "mean_from_the_stack_with_no_layer": -0.152}, "r2SCAN": {"vacuum_step_hafnia_less_silica_eV": -1.064, "slab_gap_eV": 4.327, "highest_filled_state_shares": {"Si": 0.0, "O": 0.92, "Hf": 0.05, "Y": 0.01, "Gd": 0.01}, "lowest_empty_state_shares": {"Si": 0.01, "O": 0.18, "Hf": 0.75, "Y": 0.04, "Gd": 0.01}, "threshold_shift_V": -0.409, "largest_force_left_eV_per_angstrom": 2.516, "dopants": {"Gd": {"effective_coordination_number": 5.19, "oxygen_bond_angstrom": 2.27, "share_of_its_oxygens_on_Si": 0.64, "share_of_its_oxygens_on_Hf": 0.45}, "Y": {"effective_coordination_number": 4.66, "oxygen_bond_angstrom": 2.233, "share_of_its_oxygens_on_Si": 0.59, "share_of_its_oxygens_on_Hf": 0.5}}, "Si_O_Si_bridges": 39, "oxygens_on_one_Si": 18, "O_O_bonds": 0}, "structure_from_the_learned_potentials": {"cell_angstrom": [10.5, 10.5, 29.0], "elements": "Si Si O O O O O Si O O Si O O O Si O O O Si O O Si Si O O O O Si O O O O Si O Si O Si O Si O O O O O Si O Si Si Si O O Si Si O O O O O O Si O O O O O Si O Si Si O Si O O O O Hf O Hf Hf Hf O O O O O O Hf Hf Hf O O O Hf Hf Hf O O O O O Hf O O O O Hf Hf O O Hf O Hf O O O Hf Hf O O O Hf Hf O O Hf O Hf Hf O Hf O Hf O O O O O O O O O O O O Y O O O Gd O Y Y O O Y O Y O O O Y O Gd O", "tags": "00011101010000001100100100011011000111101101111110000000010110110001011022212212211211211212211211212222111122221212121212111122212211111111222211111111111111111111", "positions_angstrom": [[7.484, 8.54, 6.053], [7.099, 0.85, 6.042], [1.597, 6.34, 5.711], [10.365, 2.194, 16.644], [5.237, 4.344, 11.892], [7.918, 9.834, 11.662], [4.735, 9.194, 8.72], [6.643, 3.879, 12.546], [6.748, 2.186, 5.176], [9.861, 1.09, 11.119], [2.865, 2.581, 6.178], [6.34, 3.605, 7.286], [8.898, 7.745, 6.1], [1.711, 3.65, 5.742], [1.023, 4.974, 6.353], [5.766, 0.5, 6.942], [3.832, 6.379, 11.034], [8.044, 4.151, 11.652], [5.43, 6.338, 5.817], [4.28, 2.982, 5.538], [5.587, 0.076, 14.437], [6.027, 9.98, 8.192], [9.657, 0.68, 7.872], [0.368, 3.346, 11.172], [5.428, 6.012, 7.432], [2.886, 7.628, 7.668], [1.308, 4.886, 7.955], [3.775, 4.743, 11.311], [1.272, 6.38, 10.336], [9.919, 5.189, 6.161], [6.706, 0.075, 9.492], [0.141, 5.272, 12.858], [6.574, 5.019, 8.069], [10.076, 2.051, 8.666], [5.82, 3.424, 5.745], [1.863, 1.722, 9.928], [4.64, 0.718, 15.617], [2.639, 4.364, 12.405], [2.466, 7.333, 11.014], [6.456, 7.503, 5.387], [4.46, 1.698, 9.96], [9.628, 5.012, 9.645], [7.07, 8.876, 7.601], [2.135, 7.766, 12.525], [8.255, 5.276, 10.476], [6.807, 4.996, 9.668], [1.055, 4.0, 12.58], [5.187, 7.297, 16.35], [9.296, 10.025, 10.72], [3.097, 2.569, 7.778], [2.08, 8.963, 5.582], [1.762, 10.338, 6.412], [2.645, 7.499, 6.063], [8.332, 1.097, 7.062], [2.472, 10.2, 7.856], [7.482, 9.965, 5.242], [10.321, 6.966, 8.111], [2.63, 8.615, 10.061], [4.007, 6.961, 5.374], [0.454, 5.792, 9.053], [5.083, 0.214, 17.11], [2.395, 1.121, 5.658], [9.378, 10.104, 9.072], [3.36, 4.021, 9.934], [0.201, 0.15, 6.742], [9.241, 6.435, 6.99], [7.943, 5.784, 7.682], [0.318, 2.081, 10.147], [3.154, 8.936, 8.59], [8.271, 6.735, 11.146], [3.223, 2.47, 9.38], [5.884, 4.93, 5.089], [5.632, 4.154, 21.894], [5.634, 7.654, 21.888], [8.16, 0.66, 22.088], [0.592, 7.742, 19.715], [8.157, 7.658, 22.085], [4.376, 0.654, 23.472], [2.857, 5.752, 18.474], [9.625, 4.156, 23.484], [2.906, 7.651, 22.079], [5.509, 5.802, 15.785], [3.838, 4.28, 17.429], [0.385, 0.667, 21.89], [4.883, 9.49, 11.8], [9.11, 3.676, 18.938], [4.377, 4.152, 23.477], [5.548, 3.824, 16.347], [5.328, 3.881, 19.845], [5.665, 2.406, 23.851], [8.813, 7.654, 14.124], [0.381, 4.154, 21.9], [9.626, 7.657, 23.472], [8.601, 1.441, 16.558], [0.302, 4.179, 19.735], [3.226, 2.4, 23.906], [4.157, 9.993, 19.444], [1.921, 7.536, 18.147], [0.417, 9.409, 23.834], [8.689, 1.0, 14.499], [1.794, 9.405, 22.367], [0.383, 7.653, 21.89], [2.91, 0.657, 22.081], [3.227, 9.402, 23.892], [8.274, 5.635, 16.466], [2.569, 0.784, 19.783], [8.153, 5.362, 18.436], [1.401, 4.355, 18.062], [8.476, 5.912, 23.905], [9.629, 0.658, 23.475], [5.636, 0.664, 21.892], [1.79, 2.404, 22.38], [6.71, 9.31, 20.07], [5.665, 9.405, 23.839], [9.762, 8.973, 19.003], [7.042, 5.906, 22.377], [8.051, 9.213, 18.23], [8.157, 4.157, 22.097], [6.808, 2.288, 12.634], [3.227, 5.907, 23.903], [5.756, 7.36, 19.758], [7.044, 9.409, 22.376], [1.546, 2.505, 20.251], [9.809, 6.122, 19.383], [5.847, 0.703, 19.53], [6.703, 2.44, 20.306], [4.374, 7.651, 23.467], [1.789, 5.901, 22.379], [8.478, 9.408, 23.903], [7.442, 6.394, 14.859], [0.416, 5.909, 23.851], [7.041, 2.408, 22.382], [1.683, 5.849, 20.226], [4.296, 2.334, 15.624], [4.329, 5.742, 19.862], [7.283, 7.352, 18.45], [7.092, 2.635, 16.155], [8.568, 9.853, 16.425], [1.691, 9.456, 20.269], [0.744, 2.874, 13.687], [8.478, 2.407, 23.911], [5.665, 5.906, 23.844], [0.417, 2.404, 23.854], [2.906, 4.153, 22.094], [5.829, 0.826, 11.257], [4.266, 2.146, 19.584], [3.89, 7.907, 15.638], [3.204, 10.448, 15.304], [10.242, 7.314, 12.523], [6.872, 5.74, 20.268], [3.996, 8.937, 13.684], [6.416, 8.063, 11.357], [6.146, 7.701, 13.412], [6.947, 4.63, 13.935], [9.212, 2.326, 13.01], [10.345, 8.966, 11.218], [3.23, 9.358, 17.38], [4.678, 7.392, 17.92], [6.592, 8.036, 15.984], [6.351, 4.261, 18.169], [1.918, 2.61, 16.692], [2.161, 0.789, 17.876], [7.597, 9.566, 14.452], [7.545, 0.689, 18.364]]}, "structure_after_r2SCAN": {"cell_angstrom": [10.5, 10.5, 29.0], "elements": "Si Si O O O O O Si O O Si O O O Si O O O Si O O Si Si O O O O Si O O O O Si O Si O Si O Si O O O O O Si O Si Si Si O O Si Si O O O O O O Si O O O O O Si O Si Si O Si O O O O Hf O Hf Hf Hf O O O O O O Hf Hf Hf O O O Hf Hf Hf O O O O O Hf O O O O Hf Hf O O Hf O Hf O O O Hf Hf O O O Hf Hf O O Hf O Hf Hf O Hf O Hf O O O O O O O O O O O O Y O O O Gd O Y Y O O Y O Y O O O Y O Gd O", "tags": "00011101010000001100100100011011000111101101111110000000010110110001011022212212211211211212211211212222111122221212121212111122212211111111222211111111111111111111", "positions_angstrom": [[7.484, 8.54, 6.053], [7.099, 0.85, 6.042], [1.597, 6.34, 5.711], [9.749, 2.278, 15.65], [5.301, 4.41, 11.882], [7.814, 9.585, 11.504], [4.735, 9.194, 8.72], [6.68, 3.675, 12.358], [6.748, 2.186, 5.176], [9.797, 1.02, 11.182], [2.865, 2.581, 6.178], [6.34, 3.605, 7.286], [8.898, 7.745, 6.1], [1.711, 3.65, 5.742], [1.023, 4.974, 6.353], [5.766, 0.5, 6.942], [3.845, 6.34, 10.892], [8.027, 3.831, 11.394], [5.43, 6.338, 5.817], [4.28, 2.982, 5.538], [5.338, -0.214, 14.307], [6.027, 9.98, 8.192], [9.657, 0.68, 7.872], [0.406, 3.276, 11.236], [5.428, 6.012, 7.432], [2.886, 7.628, 7.668], [1.308, 4.886, 7.955], [3.825, 4.707, 11.249], [1.224, 6.286, 10.325], [9.919, 5.189, 6.161], [6.746, 0.205, 9.387], [0.113, 5.023, 13.06], [6.574, 5.019, 8.069], [10.076, 2.051, 8.666], [5.82, 3.424, 5.745], [1.791, 1.669, 9.918], [4.284, 0.391, 15.398], [2.684, 4.43, 12.361], [2.432, 7.243, 10.917], [6.456, 7.503, 5.387], [4.353, 1.512, 9.988], [9.63, 4.908, 9.567], [7.07, 8.876, 7.601], [2.085, 7.596, 12.439], [8.278, 5.096, 10.435], [6.78, 5.051, 9.664], [1.155, 3.888, 12.589], [4.9, 6.966, 16.053], [9.267, 9.962, 10.729], [3.097, 2.569, 7.778], [2.08, 8.963, 5.582], [1.762, 10.338, 6.412], [2.645, 7.499, 6.063], [8.332, 1.097, 7.062], [2.472, 10.2, 7.856], [7.482, 9.965, 5.242], [10.321, 6.966, 8.111], [2.576, 8.572, 10.034], [4.007, 6.961, 5.374], [0.423, 5.747, 9.02], [4.622, -0.098, 16.929], [2.395, 1.121, 5.658], [9.412, 10.081, 9.072], [3.416, 3.913, 9.924], [0.201, 0.15, 6.742], [9.241, 6.435, 6.99], [7.943, 5.784, 7.682], [0.237, 2.005, 10.215], [3.154, 8.936, 8.59], [8.308, 6.5, 11.203], [3.176, 2.361, 9.38], [5.884, 4.93, 5.089], [5.008, 3.658, 21.477], [5.01, 7.159, 21.47], [7.535, 0.165, 21.671], [-0.004, 7.264, 19.307], [7.532, 7.163, 21.668], [3.751, 0.158, 23.054], [2.28, 5.332, 18.015], [9.001, 3.661, 23.066], [2.281, 7.155, 21.661], [5.338, 5.514, 15.42], [3.209, 4.153, 16.64], [-0.24, 0.171, 21.473], [4.915, 9.194, 11.622], [8.643, 3.088, 18.309], [3.752, 3.656, 23.06], [5.036, 3.55, 15.973], [4.74, 3.395, 19.491], [5.041, 1.91, 23.434], [8.722, 7.425, 14.086], [-0.243, 3.659, 21.483], [9.001, 7.162, 23.055], [8.123, 1.24, 16.395], [-0.236, 3.676, 19.314], [2.602, 1.904, 23.489], [3.482, 9.575, 19.022], [1.358, 7.1, 17.724], [-0.207, 8.913, 23.417], [8.21, 0.81, 14.3], [1.169, 8.909, 21.95], [-0.241, 7.157, 21.472], [2.285, 0.162, 21.664], [2.602, 8.906, 23.475], [8.019, 5.344, 16.272], [1.912, 0.326, 19.31], [7.618, 4.878, 18.13], [0.93, 3.832, 17.702], [7.851, 5.417, 23.488], [9.004, 0.163, 23.058], [5.012, 0.169, 21.475], [1.165, 1.909, 21.963], [6.05, 8.837, 19.593], [5.04, 8.91, 23.422], [9.12, 8.37, 18.537], [6.417, 5.411, 21.96], [7.434, 8.748, 17.729], [7.532, 3.662, 21.68], [6.599, 2.12, 12.568], [2.602, 5.412, 23.486], [5.212, 6.867, 19.365], [6.42, 8.913, 21.958], [0.923, 2.017, 19.859], [9.215, 5.539, 19.132], [5.228, 0.234, 19.047], [6.094, 1.951, 19.881], [3.75, 7.156, 23.05], [1.165, 5.406, 21.962], [7.854, 8.912, 23.486], [7.309, 6.159, 14.65], [-0.209, 5.413, 23.434], [6.417, 1.913, 21.965], [1.103, 5.387, 19.799], [3.879, 1.973, 15.351], [3.75, 5.244, 19.368], [6.766, 6.823, 18.153], [6.588, 2.302, 15.886], [8.25, 9.672, 16.161], [1.038, 8.976, 19.841], [1.152, 2.717, 13.723], [7.853, 1.911, 23.494], [5.041, 5.41, 23.426], [-0.207, 1.908, 23.437], [2.281, 3.658, 21.677], [5.817, 0.61, 11.196], [3.632, 1.745, 19.123], [3.643, 7.568, 15.268], [2.891, 10.091, 14.997], [10.208, 7.113, 12.515], [6.276, 5.2, 19.9], [3.858, 8.688, 13.424], [6.318, 7.685, 11.182], [6.076, 7.366, 13.249], [7.286, 4.382, 13.694], [9.244, 2.518, 13.72], [10.274, 8.854, 11.263], [2.688, 8.927, 16.972], [4.207, 7.025, 17.552], [6.317, 7.807, 15.878], [5.717, 3.867, 17.795], [1.464, 2.346, 16.063], [1.51, 0.397, 17.399], [7.422, 9.337, 14.112], [7.032, 0.237, 18.055]]}, "run_times": ["melt and quench of 2 cells with the learned potential PET-MAD, 64 runs (164 atoms): 2,762 to 4,802 s each on 4 vCPUs (AMD EPYC, Intel Xeon).", "r²SCAN relaxation in VASP, 128 runs (164 atoms): 996 to 7,577 s each on 16 vCPUs (AMD EPYC, Intel Xeon).", "HSE06 single point in VASP, 4 runs (164 atoms): 1,537 to 2,194 s each on 16 vCPUs (AMD EPYC, Intel Xeon)."]}